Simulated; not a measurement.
{"material": "amorphous SiO₂/largely crystalline HfO₂ with an oxide layer of 50% Eu and 50% Zr", "family": "dipole layers between amorphous silica and largely crystalline hafnia", "design": {"dopant": "Zr", "codopant": "Eu", "share": 50}, "added_cations_1e14_per_cm2": {"Eu": 3.63, "Zr": 3.63}, "method": "Learned potentials made this structure. NEP89 quenched the two films, and PET-MAD relaxed them, and then, with every mass set to 25 u, melted the middle of the stack at 5000 K, held it at 3200 K for 4.5 ps, cooled it to 1400 K in 9 ps and then to 100 K, and relaxed it. r²SCAN in VASP at 420 eV (PAW, Γ point, dipole correction) then relaxed it for up to 12 steps, towards 0.12 eV/Å. Atoms tagged 0 stayed where the potentials put them, and those tagged 2 moved as one body. A threshold shift is the vacuum step of a blank, which is the same stack with a layer of HfO₂, less this stack's. The learned potential is poor for open 4f shells, so it melted Y in place of Eu, and only the DFT relaxation tells the two apart. There Eu is trivalent, with its 4f electrons held in the core, so their levels are left out of the gap. Our DFT code has no PAW file of Eu, Gd or Yb with 4f in the core, so VASP calculated these cells. The undoped ones are our DFT code's.", "check_against_measurements": "This method missed its check: for six elements, differences between mean shifts were 0.32 V off, where 0.25 was allowed and predicting no change gives 0.44. That supports a large change's direction, and not its size. The other quantities are unchecked. No measured shift was compared for Eu. No measured shift was compared for Zr.", "limits": "There is no silicon channel, gate metal or fixed charge, and the layer was put at the interface by hand. The potentials have no explicit long-range electrostatics. PET-MAD's energies favour large dipoles more than r²SCAN's do, so it probably exaggerates differences between layers. The slab's free faces can set its gap. The melt's height is fixed by an assumed volume for each oxide, which the added thickness mostly repeats.", "note": "This is one small glass. Its step scatters from glass to glass by 0.6 to 1.2 V, depending on the layer, so only the mean of many is a prediction. A state's shares are of its weight inside VASP's PAW spheres, and another division would give other shares.", "zero_of_the_shifts": "The blank only adds HfO₂ to HfO₂, which should shift nothing, yet its vacuum step lies 0.26 ± 0.05 V from that of the stack with no layer, for an unknown cause. So the zero of these shifts is unsure by about that much, and those from the blank were mostly more negative than the measured ones.", "threshold_shift_of_all_cells_V": {"mean": -0.274, "standard_error": 0.07, "cells": 127, "mean_from_the_stack_with_no_layer": -0.013}, "r2SCAN": {"vacuum_step_hafnia_less_silica_eV": -1.167, "slab_gap_eV": 4.046, "highest_filled_state_shares": {"O": 0.92, "Si": 0.0, "Hf": 0.08, "Eu": 0.0, "Zr": 0.0}, "lowest_empty_state_shares": {"O": 0.23, "Si": 0.07, "Hf": 0.32, "Eu": 0.08, "Zr": 0.3}, "threshold_shift_V": -0.123, "largest_force_left_eV_per_angstrom": 0.132, "dopants": {"Eu": {"effective_coordination_number": 5.25, "oxygen_bond_angstrom": 2.282, "share_of_its_oxygens_on_Si": 0.35, "share_of_its_oxygens_on_Hf": 0.65}, "Zr": {"effective_coordination_number": 5.02, "oxygen_bond_angstrom": 2.075, "share_of_its_oxygens_on_Si": 0.38, "share_of_its_oxygens_on_Hf": 0.57}}, "Si_O_Si_bridges": 39, "oxygens_on_one_Si": 17, "O_O_bonds": 0}, "structure_from_the_learned_potentials": {"cell_angstrom": [10.5, 10.5, 29.0], "elements": "O Si O Si O O O Si Si Si Si O O O O O O O Si O O O O O O O O Si Si O O O Si Si Si Si O O O O O Si O Si Si O O Si O O O Si Si Si O O Si O O O O O O O O O O Si Si O O Si O O O Hf Hf O O O O Hf Hf O O Hf O O O Hf Hf O Hf O O O O O O Hf Hf Hf O Hf Hf O O O O O O O O O Hf Hf Hf O O O O Hf Hf O O O Hf O O Hf O Hf Hf O Hf O O O O Hf O O O O Eu O Eu Zr O O O O Zr O Zr O O O Zr O O O Eu Eu O O", "tags": "0001110010001000011100110010001011000011000011100001111111001111101111101221112211222212211111211122221112111111111222212222221111212121221222221111111111111111111111", "positions_angstrom": [[5.39, 8.342, 5.788], [2.246, 3.444, 5.872], [2.34, 6.485, 7.856], [2.06, 8.735, 11.627], [10.201, 1.567, 15.623], [6.073, 1.067, 12.308], [1.194, 2.421, 5.154], [0.856, 8.887, 6.37], [7.5, 4.938, 9.938], [4.861, 2.137, 6.486], [2.404, 6.354, 6.227], [0.125, 1.775, 7.479], [9.594, 9.055, 10.508], [1.341, 10.381, 5.933], [5.27, 7.155, 8.104], [6.27, 3.005, 6.498], [5.158, 4.375, 8.347], [3.198, 3.671, 9.888], [2.087, 1.28, 11.127], [4.06, 6.189, 11.844], [3.773, 2.955, 5.579], [7.704, 4.504, 8.382], [8.487, 1.712, 12.907], [4.653, 3.352, 12.612], [3.962, 6.274, 5.858], [1.108, 8.76, 7.968], [2.314, 7.982, 10.188], [6.443, 4.4, 7.351], [5.823, 9.786, 6.402], [7.312, 9.922, 5.813], [7.866, 0.469, 10.406], [1.628, 7.661, 5.632], [7.359, 1.796, 16.877], [8.176, 2.966, 13.891], [0.986, 2.712, 8.459], [5.941, 8.342, 8.959], [6.418, 5.698, 6.359], [5.719, 9.681, 8.03], [1.591, 10.262, 11.42], [7.944, 9.712, 12.685], [4.353, 1.982, 8.038], [0.433, 1.247, 5.976], [5.031, 0.62, 5.928], [8.786, 10.09, 6.366], [7.6, 0.617, 12.025], [5.15, 8.344, 10.366], [3.512, 8.686, 12.388], [1.553, 7.498, 8.87], [9.752, 8.802, 6.102], [9.444, 0.815, 5.514], [1.853, 4.984, 5.537], [5.027, 2.095, 11.643], [10.47, 5.21, 10.002], [4.703, 7.699, 11.791], [1.68, 2.25, 12.36], [3.723, 1.224, 11.185], [6.818, 9.361, 16.815], [5.647, 2.655, 10.234], [0.121, 3.906, 9.107], [8.699, 10.322, 7.981], [7.523, 8.367, 9.274], [5.96, 7.457, 12.764], [5.99, 2.041, 17.645], [0.244, 6.604, 9.277], [1.455, 1.724, 9.684], [2.088, 3.343, 7.471], [0.792, 5.147, 11.393], [8.494, 9.711, 9.513], [4.5, 3.149, 9.156], [1.316, 3.94, 16.272], [5.354, 9.086, 16.146], [5.295, 6.881, 6.502], [9.996, 9.44, 17.757], [7.833, 0.637, 23.842], [7.504, 9.387, 22.028], [2.034, 4.176, 18.271], [2.275, 1.014, 18.438], [8.804, 7.322, 19.604], [10.273, 0.642, 23.791], [4.976, 9.393, 21.832], [9.485, 8.68, 14.615], [9.777, 3.42, 16.526], [1.142, 4.137, 22.317], [2.582, 4.136, 23.844], [5.023, 7.642, 23.79], [8.978, 5.887, 23.417], [6.207, 4.029, 20.162], [7.832, 4.137, 23.846], [2.255, 2.387, 22.029], [9.777, 2.199, 19.748], [0.054, 5.282, 13.308], [0.916, 0.802, 20.029], [2.347, 5.64, 15.481], [3.995, 7.943, 18.834], [2.582, 0.636, 23.843], [6.168, 0.673, 20.282], [2.787, 1.349, 16.431], [8.884, 4.52, 19.589], [7.505, 2.388, 22.03], [3.727, 5.886, 23.418], [3.728, 9.386, 23.417], [6.392, 4.138, 22.318], [1.006, 6.018, 18.133], [7.119, 5.814, 19.578], [9.635, 9.219, 19.677], [2.254, 9.387, 22.029], [3.378, 5.301, 17.277], [6.268, 7.565, 20.276], [2.746, 7.577, 16.195], [6.405, 5.78, 17.865], [3.929, 0.333, 19.226], [9.08, 5.241, 16.548], [3.308, 2.814, 18.993], [1.866, 4.468, 13.822], [5.253, 9.297, 19.721], [1.141, 0.637, 22.318], [8.978, 2.388, 23.419], [10.273, 4.142, 23.787], [10.227, 2.394, 21.833], [7.714, 8.07, 16.487], [7.833, 7.637, 23.843], [1.142, 7.637, 22.315], [8.978, 9.387, 23.418], [2.582, 7.636, 23.841], [10.226, 9.396, 21.831], [10.226, 5.896, 21.832], [8.632, 6.759, 15.332], [4.212, 5.631, 14.641], [8.838, 0.527, 19.907], [10.284, 5.915, 19.754], [2.255, 5.886, 22.029], [2.201, 7.746, 18.228], [6.392, 7.637, 22.317], [2.021, 9.643, 17.63], [6.391, 0.636, 22.317], [6.811, 6.087, 14.892], [7.505, 5.886, 22.031], [10.273, 7.642, 23.788], [0.908, 7.865, 19.998], [3.727, 2.386, 23.419], [4.977, 2.393, 21.835], [5.022, 4.141, 23.79], [5.023, 0.639, 23.789], [4.976, 5.896, 21.833], [1.586, 2.099, 14.635], [6.342, 5.326, 10.862], [2.882, 4.394, 11.822], [10.199, 10.056, 15.839], [0.433, 6.32, 14.925], [0.57, 2.596, 18.164], [7.731, 2.687, 15.496], [8.575, 2.345, 17.839], [5.778, 5.454, 13.182], [8.946, 6.545, 13.153], [5.246, 2.276, 19.561], [7.233, 4.009, 13.191], [1.074, 4.282, 20.147], [7.594, 0.251, 16.318], [9.409, 8.408, 12.478], [6.698, 9.465, 18.398], [0.899, 7.952, 12.433], [1.386, 10.264, 14.754], [3.228, 9.74, 15.779], [5.234, 6.672, 16.4], [9.657, 3.694, 14.212], [8.935, 5.185, 10.552]]}, "structure_after_r2SCAN": {"cell_angstrom": [10.5, 10.5, 29.0], "elements": "O Si O Si O O O Si Si Si Si O O O O O O O Si O O O O O O O O Si Si O O O Si Si Si Si O O O O O Si O Si Si O O Si O O O Si Si Si O O Si O O O O O O O O O O Si Si O O Si O O O Hf Hf O O O O Hf Hf O O Hf O O O Hf Hf O Hf O O O O O O Hf Hf Hf O Hf Hf O O O O O O O O O Hf Hf Hf O O O O Hf Hf O O O Hf O O Hf O Hf Hf O Hf O O O O Hf O O O O Eu O Eu Zr O O O O Zr O Zr O O O Zr O O O Eu Eu O O", "tags": "0001110010001000011100110010001011000011000011100001111111001111101111101221112211222212211111211122221112111111111222212222221111212121221222221111111111111111111111", "positions_angstrom": [[5.39, 8.342, 5.788], [2.246, 3.444, 5.872], [2.34, 6.485, 7.856], [2.108, 8.766, 11.607], [10.474, 1.648, 15.551], [6.092, 1.063, 12.326], [1.194, 2.421, 5.154], [0.856, 8.887, 6.37], [7.521, 4.98, 9.925], [4.861, 2.137, 6.486], [2.404, 6.354, 6.227], [0.125, 1.775, 7.479], [9.606, 9.085, 10.495], [1.341, 10.381, 5.933], [5.27, 7.155, 8.104], [6.27, 3.005, 6.498], [5.158, 4.375, 8.347], [3.171, 3.62, 9.823], [2.099, 1.295, 11.068], [4.192, 6.355, 11.779], [3.773, 2.955, 5.579], [7.704, 4.504, 8.382], [8.548, 1.849, 12.714], [4.616, 3.284, 12.654], [3.962, 6.274, 5.858], [1.108, 8.76, 7.968], [2.341, 7.981, 10.176], [6.443, 4.4, 7.351], [5.823, 9.786, 6.402], [7.312, 9.922, 5.813], [7.822, 0.443, 10.384], [1.628, 7.661, 5.632], [7.62, 1.871, 16.713], [8.321, 3.087, 13.739], [0.986, 2.712, 8.459], [5.941, 8.342, 8.959], [6.418, 5.698, 6.359], [5.719, 9.681, 8.03], [1.582, 10.273, 11.385], [8.043, 9.828, 12.751], [4.353, 1.982, 8.038], [0.433, 1.247, 5.976], [5.031, 0.62, 5.928], [8.786, 10.09, 6.366], [7.63, 0.67, 12.0], [5.159, 8.488, 10.348], [3.56, 8.803, 12.395], [1.553, 7.498, 8.87], [9.752, 8.802, 6.102], [9.444, 0.815, 5.514], [1.853, 4.984, 5.537], [5.017, 2.067, 11.659], [10.476, 5.234, 9.958], [4.789, 7.859, 11.788], [1.691, 2.356, 12.205], [3.736, 1.169, 11.181], [7.036, 9.479, 16.617], [5.63, 2.668, 10.257], [0.121, 3.906, 9.107], [8.699, 10.322, 7.981], [7.529, 8.346, 9.257], [6.066, 7.658, 12.738], [6.232, 2.125, 17.435], [0.214, 6.627, 9.218], [1.472, 1.675, 9.618], [2.088, 3.343, 7.471], [0.854, 5.22, 11.301], [8.484, 9.703, 9.501], [4.507, 3.137, 9.147], [1.491, 4.134, 16.101], [5.625, 9.246, 15.85], [5.295, 6.881, 6.502], [10.459, 9.062, 17.642], [8.054, 0.741, 23.576], [7.726, 9.491, 21.763], [2.276, 4.378, 18.046], [2.541, 1.25, 18.118], [8.954, 7.343, 19.434], [10.495, 0.746, 23.525], [5.197, 9.498, 21.567], [9.734, 8.821, 14.607], [9.991, 3.53, 16.356], [1.364, 4.241, 22.052], [2.803, 4.24, 23.578], [5.244, 7.746, 23.525], [9.2, 5.991, 23.152], [6.434, 4.12, 19.941], [8.054, 4.241, 23.58], [2.477, 2.491, 21.764], [10.052, 2.264, 19.498], [0.163, 5.468, 13.193], [1.228, 0.978, 19.763], [2.475, 5.859, 15.33], [3.889, 8.29, 18.586], [2.804, 0.74, 23.578], [6.36, 0.753, 20.038], [3.148, 1.552, 16.119], [9.118, 4.584, 19.382], [7.726, 2.493, 21.764], [3.948, 5.991, 23.153], [3.949, 9.49, 23.152], [6.614, 4.243, 22.053], [1.231, 6.216, 17.893], [7.307, 5.902, 19.381], [9.79, 9.195, 19.51], [2.476, 9.491, 21.763], [3.591, 5.431, 17.005], [6.389, 7.667, 20.004], [2.812, 7.794, 15.991], [6.587, 5.801, 17.685], [4.126, 0.52, 18.948], [9.251, 5.322, 16.443], [3.56, 3.006, 18.687], [1.964, 4.699, 13.684], [5.345, 9.4, 19.478], [1.363, 0.741, 22.052], [9.2, 2.492, 23.153], [10.495, 4.247, 23.522], [10.449, 2.498, 21.568], [7.899, 8.143, 16.424], [8.055, 7.741, 23.577], [1.364, 7.742, 22.05], [9.199, 9.491, 23.152], [2.804, 7.74, 23.576], [10.448, 9.5, 21.566], [10.447, 6.0, 21.566], [8.83, 6.874, 15.286], [4.34, 5.83, 14.466], [9.147, 0.559, 19.538], [10.488, 5.982, 19.508], [2.476, 5.99, 21.763], [2.065, 8.124, 17.942], [6.613, 7.741, 22.052], [2.068, 10.015, 17.126], [6.613, 0.741, 22.051], [7.0, 6.212, 14.794], [7.726, 5.99, 21.766], [10.495, 7.746, 23.522], [1.048, 7.947, 19.844], [3.949, 2.49, 23.154], [5.199, 2.497, 21.569], [5.244, 4.245, 23.524], [5.245, 0.743, 23.524], [5.197, 6.0, 21.568], [1.833, 2.318, 14.444], [6.363, 5.387, 10.839], [3.017, 4.552, 11.721], [10.656, 10.148, 15.763], [0.516, 6.457, 14.849], [0.828, 2.765, 17.948], [7.959, 2.753, 15.335], [8.828, 2.445, 17.664], [5.938, 5.635, 13.137], [9.035, 6.699, 13.097], [5.457, 2.379, 19.326], [7.315, 4.111, 13.093], [1.325, 4.439, 19.904], [7.908, 0.324, 16.211], [9.531, 8.565, 12.5], [6.784, 9.568, 18.181], [1.002, 7.908, 12.419], [1.589, 10.439, 14.415], [3.527, 9.918, 15.345], [5.381, 6.837, 16.301], [9.804, 3.817, 14.039], [8.955, 5.204, 10.542]]}, "run_times": ["melt and quench of 2 cells with the learned potential PET-MAD, 64 runs (166 atoms): 3,130 to 5,239 s each on 4 vCPUs (AMD EPYC, Intel Xeon).", "r²SCAN relaxation in VASP, 128 runs (166 atoms): 823 to 12,157 s each on 16 vCPUs (AMD EPYC, Intel Xeon).", "HSE06 single point in VASP, 4 runs (166 atoms): 1,653 to 2,322 s each on 16 vCPUs (AMD EPYC, Intel Xeon)."]}